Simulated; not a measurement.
{"formula": "NaCl", "space_group": "Fm-3m", "property": "a calculation that gave no result", "of": "relaxed structure and ground state", "method": {"name": "AM05", "program": "VASP 6.6.1", "in_general": "The crystal is relaxed with density functional theory in VASP, a plane-wave PAW code, using AM05, a GGA functional, with spin. DFT starts from a learned potential's guess (PET-MAD or PET-OMat) where that lies near the starting structure, and from the starting structure too where the guess goes far. A few collinear magnetic orders are tried wherever a moment survives, and the relaxation keeps the starting symmetry unless such an order lowers it. All this is at 0 K, for perfectly ordered crystals, without zero-point energy, spin–orbit coupling, a Hubbard U or long-range dispersion forces. VASP gives the energies, forces and stresses, and our own optimiser moves the atoms and the cell, with the stress corrected for the finite cutoff."}, "notes": ["Its times may leave out other runs that it had begun."], "structure": {"relaxed_in": null, "starting_structure": "a measured one from the Crystallography Open Database", "before_relaxation": {"space_group": "Fm-3m", "cell": {"a": 5.639}, "sites": [["Na", "4a", 0, 0, 0], ["Cl", "4b", 0.5, 0.5, 0.5]]}}, "notes_on_the_results": {"notes": ["Elemental Cl couldn't be calculated in AM05, for the formation energy, and our set-up then gave none of the crystal's values."]}, "run_times": {"this_calculation": ["VASP, AM05 single point, 2 runs (2 atoms): 5 s (5×5×5 k-mesh, spin-polarised, light settings) and 8 s (432 k-points) on 16 vCPUs (AMD EPYC).", "The learned potential PET-OMat, finite-difference Hessian to precondition DFT's relaxation (2 atoms): 16 s on 4 vCPUs (AMD EPYC).", "VASP, AM05 relaxation (2 atoms, 5×5×5 k-mesh, 3 steps): 9 s on 16 vCPUs (AMD EPYC).", "Together these used 6.9 vCPU-minutes."]}}